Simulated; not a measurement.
{"formula": "Cs4Ag3F10", "space_group": "I4/mmm", "property": "orbital make-up of the electronic states", "method": {"name": "r²SCAN, with Löwdin's projections of the states", "program": "our DFT code", "known_error": "In our tests on 61 crystals, our DFT code and VASP agreed within 0.05 eV on a centre and 1 point on a share nine times in ten, but another choice of orbitals often changes a share by 10 to 60% of itself, and typically moves a centre by 0.1 eV, or by 0.3 for an early metal's d and 0.7 for a metal's p."}, "notes": ["Our DFT code projects the states on free atoms' orbitals, made orthogonal by Löwdin's method, and our own script averages over energy, so counts and shares are approximate.", "A shell's centre is the mean energy of the middle 80% of its filled states, over all its element's atoms, and its marks are the means around their 10% and 90% points. Its count includes its share of the bonds, so a formally empty shell has one too.", "What a shell has below the lowest energy that is counted, as in the 2s bands of N, O and F, is left out, so its count can be short.", "Energies are from the Fermi level, and states are counted down to −12 eV, or −17 for Cs 5p. A shell may have gaps between its marks, so its centre is a mean and needn't be a level. Weight in a distant band can pull a mark far out, and the centre too.", "Densities of states are of both spins, and are converged to about 5%, except beside narrow peaks and in dips. Those at the Fermi level are averaged over about 0.1 eV, so beside a steep edge they take in its tail.", "The empty d shell of Cs isn't projected on, though those of Ca, Sr and Ba are. So the other atoms' figures take in part of that weight, and can read up to about a fifth higher than they would beside one of those three.", "The rest of the states lies in shells that aren't named, such as most elements' outer s, or in no orbital, as between the atoms. Most metals' empty p shells aren't projected on, so their neighbours' counts and shares take in part of that weight.", "These states are calculated without spin–orbit coupling, which would split Cs 5p.", "The remaining notes are on the crystal's structure and ground state.", "Without a U, r²SCAN can turn an insulating oxide or halide with moments into a metal.", "r²SCAN can give a metal moments that are too large, or that the real one lacks, and can choose the wrong order."], "caution": "The crystal's structure or ground state is in some doubt; see the notes after the results.", "values": {"filled_shells": {"Cs 5p": {"electrons_per_atom": 5.9, "centre_eV": -6.54, "lower_mark_eV": -7.0, "upper_mark_eV": -4.9}, "Ag 4d": {"electrons_per_atom": 9.4, "centre_eV": -2.79, "lower_mark_eV": -5.1, "upper_mark_eV": -1.1}, "F 2p": {"electrons_per_atom": 5.7, "centre_eV": -3.28, "lower_mark_eV": -5.4, "upper_mark_eV": -1.7}}, "states_at_the_fermi_level_per_eV_per_atom": 0.23, "mean_states_per_eV_per_atom_in_ranges_from_the_fermi_level": {"−1.5 to 0 eV": 0.27, "−0.3 to 0 eV": 0.26, "0 to 0.3 eV": 0.26, "0 to 1.5 eV": 0.12}, "shares_at_the_fermi_level_percent": {"Ag 4d": 55, "F 2p": 43, "the rest": 2}, "states_at_the_fermi_level_per_eV_per_atom_of_its_element": {"Ag 4d": 0.72, "F 2p": 0.17}}, "structure": {"cell": {"a": 4.452, "c": 32.085}, "sites": [["Cs", "4e", 0, 0, 0.298], ["Cs", "4e", 0, 0, 0.4322], ["Ag", "2a", 0, 0, 0], ["Ag", "4e", 0, 0, 0.1366], ["F", "4c", 0, 0.5, 0], ["F", "4e", 0, 0, 0.0694], ["F", "4e", 0, 0, 0.2041], ["F", "8g", 0, 0.5, 0.1367]], "relaxed_in": "r²SCAN", "starting_structure": "a calculated one from the Alexandria database"}, "ground_state": {"method": "r²SCAN", "program": "our DFT code", "energy_above_hull_meV_per_atom": 12, "magnetic_order": "ferromagnetic", "kind_of_order_is_decided_in_this_method": false}, "notes_on_the_results": {"notes": ["Within 1.5 eV of the Fermi level the density of states, per eV and atom and averaged over about 0.1 eV, is highest (0.63) at the lower end of that range. Within 1.5 eV of the Fermi level it is lowest (0.000) at the upper end of that range.", "The remaining notes are on the crystal's structure and ground state.", "Learned potentials relaxed some other structures of this formula and put them higher, and DFT didn't calculate them, so one may still be lower.", "The magnetic order is undecided, since the lowest states are too close to rank with confidence."]}, "run_times": {"this_property": ["Our DFT code, r²SCAN single point with density of states, 2 runs (17 atoms, 15×15×15 k-mesh for the density of states, spin-polarised): 2.0 min (8×8×8 k-mesh) and 3.3 min (12×12×12 k-mesh) on 16 vCPUs (AMD EPYC)."]}}